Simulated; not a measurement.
{"formula": "Sc8IrAg2", "space_group": "C2/m", "property": "Bader charges", "method": {"name": "r²SCAN, with Bader's analysis of the density", "program": "our DFT code", "known_error": "In our tests on over 100 crystals, our DFT code's and VASP's mean charges of an element differed by 0.01 e in the median, and by about 0.3 e at most, in perchlorates, where our DFT code's match a calculation with all the electrons."}, "notes": ["Sites are numbered by element in the order of the structure's list, and are given only where an element's atoms differ by 0.05 e or more.", "A Bader charge is not an oxidation state: in a salt it's usually smaller, and in an alloy it also counts how the atoms share the space.", "Our own script averages the atoms' charges, and gives any maximum of the density on a bond between two like atoms of a non-metal or metalloid to those atoms.", "Electrons between the atoms, as in an electride, count as an atom's unless the density has a maximum there.", "The values leave out spin–orbit coupling."], "caution": "The crystal's structure or ground state is in some doubt; see the notes after the results.", "structure": {"cell": {"a": 16.027, "b": 4.864, "c": 6.421, "beta": 109.22}, "sites": [["Sc", "4i", 0.093, 0, 0.4358], ["Sc", "4i", 0.1616, 0, 0.9633], ["Sc", "4i", 0.305, 0, 0.7068], ["Sc", "4i", 0.4745, 0, 0.2113], ["Ir", "2a", 0, 0, 0], ["Ag", "4i", 0.3179, 0, 0.2978]], "relaxed_in": "r²SCAN", "starting_structure": "a calculated one from the Alexandria database"}, "values": {"mean_charges_e": {"Sc": 1.26, "Ir": -4.04, "Ag": -3.03}, "charges_of_unlike_sites_e": {"Sc1": 1.13, "Sc2": 1.37, "Sc3": 1.25, "Sc4": 1.31}, "mean_basin_volumes_Å3": {"Sc": 14.4, "Ir": 43.9, "Ag": 38.8}}, "ground_state": {"method": "r²SCAN", "program": "our DFT code", "energy_above_hull_meV_per_atom": 12, "magnetic_order": "ferromagnetic", "kind_of_order_is_decided_in_this_method": false}, "notes_on_the_results": {"notes": ["The remaining notes are on the crystal's structure and ground state.", "The magnetic order is undecided, since the lowest states are too close to rank with confidence. DFT often gives a metal weak moments that the real one lacks, so this one's may not be real."]}, "run_times": {"this_property": ["Our DFT code, r²SCAN single point with Bader charges (11 atoms, 432 k-points, spin-polarised): 52 s on 16 vCPUs (AMD EPYC)."]}}